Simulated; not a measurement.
{"formula": "Y2Ag2In3", "space_group": "C2/m", "property": "electric field gradients and quadrupole couplings", "method": {"name": "r²SCAN", "program": "dft", "known_error": "In our tests on 74 crystals, 83 quadrupole couplings of various elements lay typically 10% from the measured ones, and within 25% four times in five, though small ones can be far off."}, "notes": ["The gradients are for atoms at rest. Vzz is the tensor's principal value of largest size. A coupling is the size of eQVzz/h, for the isotope's tabulated quadrupole moment Q (Stone, IAEA, INDC(NDS)-0833, 2021). A site's number counts its element's sites in the structure's order.", "Spin–orbit coupling is left out, which can move the gradients at and beside In. In our tests it moved some heavy elements' by next to nothing, and Bi's in Bi₂Se₃ by over half."], "caution": "Some of these results are doubtful; see the notes after them.", "values": {"sites": {"Y": {"Vzz_1e21_V_per_m2": 1.7, "asymmetry": 0.09}, "Ag": {"Vzz_1e21_V_per_m2": 3.62, "asymmetry": 0.93}, "In1": {"Vzz_1e21_V_per_m2": 5.31, "asymmetry": 0.86, "Vzz_axis": "towards a neighbouring In", "isotope": "115In", "quadrupole_coupling_size_MHz": 99.1, "highest_NQR_line_MHz": 15.5}, "In2": {"Vzz_1e21_V_per_m2": 7.74, "asymmetry": 0.42, "Vzz_axis": "along a", "isotope": "115In", "quadrupole_coupling_size_MHz": 145, "highest_NQR_line_MHz": 23.7}}}, "structure": {"cell": {"a": 10.999, "b": 4.488, "c": 7.311, "beta": 114.57}, "sites": [["Y", "4i", 0.3536, 0, 0.215], ["Ag", "4i", 0.3503, 0, 0.7813], ["In", "2a", 0, 0, 0], ["In", "4i", 0.1111, 0, 0.4417]], "relaxed_in": "r²SCAN", "starting_structure": "a calculated one from the Alexandria database"}, "ground_state": {"method": "r²SCAN", "program": "dft", "energy_above_hull_meV_per_atom": 72, "magnetic_order": "none"}, "notes_on_the_results": {"notes": ["By Löwdin's projections, In1's p orbital along the axis of Vzz holds 0.77 electrons, and the two across it 0.98 each on average; In2's p orbital along the axis of Vzz holds 0.70 electrons, and the two across it 0.87 each on average. These counts move charge from anions to cations, so they compare only between sites with like neighbours, and to about 0.03 electron. In our tests such counts followed large changes of a gradient, but not always those of about 10%.", "At Y and Ag, a coarser mesh of k-points may change the gradient by up to a quarter, or by 0.04 × 10²¹ V/m² where it is small.", "Where the asymmetry is near 1, Vzz's sign and axis say little."]}, "run_times": {"this_property": ["r²SCAN single point with electric field gradients, 2 runs (7 atoms): 22 s (1,152 k-points) and 43 s (2,673 k-points) on 16 vCPUs (Intel Xeon).", "r²SCAN single point (7 atoms, 525 k-points): 62 s on 4 vCPUs (Intel Xeon).", "Together these used 21 vCPU-minutes."]}}